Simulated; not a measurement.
{"formula": "Ca4BiTe2I", "space_group": "I4/mmm", "property": "refractive index and optical absorption", "method": {"name": "r²SCAN+rVV10 by independent particles, moved to HSE06's gap, without excitons, local fields, phonons or spin–orbit coupling", "program": "dft", "known_error": "In our tests on 54 crystals with direct gaps over 1.2 eV, it missed the refractive index measured below the gap by 3% on average, while Abbe numbers were about a quarter too high, and absorption near the edge was often only half the measured."}, "notes": ["If p, d or f levels of Bi, Te and I form a band edge, spin–orbit coupling mixes them, which can brighten a weak or forbidden transition, though not one that parity forbids, and can shrink the spread between polarisations.", "The onsets share the error of HSE06's gap. In our tests on 56 compounds of Tl, Pb or Bi, HSE06 without spin–orbit coupling missed the measured gap by 0.5 eV on average, and was usually too wide.", "The remaining notes are on the crystal's structure and ground state.", "Without spin–orbit coupling, the gap in r²SCAN+rVV10 of a compound of Pb, Bi or Po can be far wider than the real one, as it is in PbTe and Bi₂Te₃.", "With spin–orbit coupling a gap in r²SCAN+rVV10 is usually too narrow, so it needn't be nearer the real one than the gap without."], "caution": "Some of these results are doubtful; see the notes after them.", "values": {"refractive_index_at_long_wavelengths": 2.59, "electronic_permittivity": 6.69, "refractive_index_at_589_nm": 2.99, "refractive_index_at_589_nm_by_polarisation": {"across c": 3.0, "along c": 2.98}, "birefringence_at_long_wavelengths": 0.017, "birefringence_at_589_nm": 0.017, "abbe_number": null, "onset_of_direct_absorption_at_1_per_μm_eV": 1.86, "onset_above_band_gap_eV": 0.19, "onset_of_direct_absorption_at_10_per_μm_eV": 2.55, "direct_absorption_at_589_nm_per_μm": 3.3, "efficiency_of_an_ideal_solar_cell_0.5_μm_thick_by_direct_absorption_percent": 22.4}, "structure": {"cell": {"a": 6.381, "c": 12.937}, "sites": [["Ca", "4c", 0, 0.5, 0], ["Ca", "4e", 0, 0, 0.2368], ["Bi", "2a", 0, 0, 0], ["Te", "4d", 0, 0.5, 0.25], ["I", "2b", 0, 0, 0.5]], "relaxed_in": "r²SCAN+rVV10", "starting_structure": "a calculated one from the Alexandria database"}, "ground_state": {"method": "r²SCAN+rVV10", "program": "dft", "energy_above_hull_meV_per_atom": 16, "magnetic_order": "none"}, "notes_on_the_results": {"notes": ["Every transition is moved up by 0.37 eV, which makes the least direct gap 1.67 eV, as in HSE06. That is also its band gap.", "The transition across r²SCAN+rVV10's least direct gap, at Γ, is forbidden or nearly so: its Kane energy 2|p|²/m is under 0.01 eV. The first transition at that point whose mean Kane energy is 1 eV or more lies 1.33 eV higher.", "Some polarisation reaches 1 per μm at 1.82 eV, and at 1.98 eV all of them do, a spread of 0.16 eV. By axis, it is first reached at 1.98 eV across c and 1.82 eV along c.", "Up to 9 eV, the mean ε₂, smoothed by 0.1 eV, has peaks of 8.6 at 5.7 eV and 5.0 at 8.0 eV.", "Light of 589 nm lies above the direct gap, so the index there is the real part of a complex one, which we haven't tested and which can change fast with the wavelength. The mean index rises by 0.1409 from 656 to 486 nm, for an Abbe number of 14.2, which doesn't count, since the crystal absorbs at or near those wavelengths.", "Sunlight (AM1.5G) offers 23.4 mA/cm² above the band gap of 1.67 eV, of which a film 500 nm thick on a mirror, with no reflection at its front, absorbs 17.9. With only the radiative loss of a perfect absorber with that gap, a film's efficiency would be 22.4%.", "Spin–orbit coupling, which is left out, narrows the least direct gap by 0.41 eV, and may move the onsets by as much. The absorption at 589 nm could then be much stronger. A solar cell's efficiency could be far from this one."]}, "run_times": {"this_property": ["HSE06 single point with band energies (8 atoms, 75 k-points, bands at 2 k-points): 21 s on 16 vCPUs (Intel Xeon).", "r²SCAN+rVV10 single point with independent-particle optics (8 atoms, 75 k-points, 118 bands, k·p interpolation between the k-points): 48 s on 4 vCPUs (Intel Xeon).", "r²SCAN+rVV10 single point with independent-particle optics (8 atoms, 75 k-points, 1 k-point for the optics, 34 empty bands): 22 s on 4 vCPUs (Intel Xeon).", "Together these used 10 vCPU-minutes."]}}